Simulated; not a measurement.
{"formula": "Fe6GaGe", "space_group": "P-6m2", "property": "magnetocrystalline anisotropy and orbital moments", "method": {"name": "r²SCAN with spin–orbit coupling, in the projected form, by second variation, summed by tetrahedra, without the spins' canting", "program": "dft", "known_error": "On 20 ferromagnetic metals in our tests, given their measured structures and orders, it had the measured easy direction for 16 and the anisotropy constant within a factor of two for 10, but another order can reverse its sign. r²SCAN has no unique form for spins that can tilt. On 60 random magnets with small cells, in the DFT code but with smearing, older PAW data and coarser k-meshes, the spin–orbit part in its multicollinear form, which we trust less, differed from the projected form's by a median of 21%, and had the other sign for 6."}, "notes": ["The anisotropy is for 0 K, and includes the dipolar energy. We haven't tested the orbital moments against measurements.", "An element's sites are numbered as they come in the structure.", "The remaining notes are on the crystal's structure and ground state.", "r²SCAN puts the magnetic metals Cr, Fe and Co too low in energy beside many of their compounds, so one that has been made can seem unstable, most of all where that element is among its competing phases.", "r²SCAN can give a metal moments that are too large, or that the real one lacks, and can choose the wrong order."], "structure": {"cell": {"a": 5.164, "c": 4.22}, "sites": [["Fe", "3j", 0.5062, 0.4938, 0], ["Fe", "3k", 0.8269, 0.1731, 0.5], ["Ga", "1a", 0, 0, 0], ["Ge", "1d", "1/3", "2/3", 0.5]], "relaxed_in": "r²SCAN", "starting_structure": "a calculated one from the Alexandria database"}, "values": {"anisotropy_constant_MJ_per_m3": -1.23, "anisotropy_energy_meV_per_magnetic_atom": -0.12, "easy_plane_at_right_angles_to": "c", "direction_is_clear_of_the_k_point_error": true, "field_that_turns_it_out_of_the_plane_T": 1.7, "spin_magnetisation_T": 1.79, "orbital_moments_μB": {"spins along c": {"Fe1": 0.052, "Fe2": 0.053, "Ga": -0.002}, "spins along a": {"Fe1": 0.057, "Fe2": 0.056, "Ga": -0.002}}}, "ground_state": {"method": "r²SCAN", "program": "dft", "energy_above_hull_meV_per_atom": 37, "magnetic_order": "ferromagnetic"}, "notes_on_the_results": {"notes": ["Spin–orbit coupling is added to the collinear state by second variation. In r²SCAN the spin moments within atomic spheres are Fe1 2.64, Fe2 2.63, Ga −0.16, Ge −0.14 μB.", "The spins lie in the plane at right angles to c. Along c they cost 0.125 meV per magnetic atom more, so K = −1.23 MJ/m³, to within about 0.04 from the k-points and how they are summed.", "In meV per magnetic atom, the energy along a less that along c is made of −0.132 from spin–orbit coupling in second variation with smearing, +0.002 from removing the smearing and +0.005 from the dipolar fields between the atoms (without a sample's shape). Half the change in each element's spin–orbit energy is Fe −0.118, Ga −0.005, Ge −0.007. That splits what two elements cause together equally between them, and would add up to the first part if second order were exact.", "Orbital moments are means over a site's atoms, projected on orthogonalised (Löwdin) atomic orbitals, in second variation, and positive where parallel to the atom's spin.", "As a magnet it has no easy axis, and so no magnetic hardness.", "The dipolar part is summed over the spin density of the run without spin–orbit coupling. It leaves out each atom's field on itself, taking an atom to be all the points that lie nearest to it.", "In its projected form, r²SCAN sees the spin density only along the direction that is being tested, so a tilt of the spins away from that direction has no exchange field. Symmetry lets the spins cant when they lie along some of these directions. The projected form leaves out the energy of that canting, which can exceed the whole anisotropy, and reverse its sign.", "The finest k-mesh has 3,528 points. The directions' energies are summed on it by tetrahedra, which have no smearing but converge more slowly with the k-mesh. The density, the spin and orbital moments and the elements' shares have a Gaussian smearing of 0.1 eV. The PAW data and the cutoff, of 561 eV, are the defaults of the DFT code.", "The remaining notes are on the crystal's structure and ground state.", "The crystal lies 37 meV per atom above another structure of this formula, one built by analogy with a form of Ni₆AlGe, in space group P4/mmm."]}, "run_times": {"this_property": ["r²SCAN single point (8 atoms, 441 k-points, spin-polarised): 23 s on 4 vCPUs (Intel Xeon).", "NumPy and SciPy, dipolar sum over the spin density: 4 s on 4 vCPUs (Intel Xeon).", "r²SCAN single point with force-theorem magnetic anisotropy, continued from the converged state (8 atoms, 441 k-points, 3,528-point k-mesh for the non-self-consistent bands, spin-polarised): 3.3 min on 4 vCPUs (Intel Xeon).", "Together these used 15 vCPU-minutes."]}}